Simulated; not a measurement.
{"formula": "ScNbO4", "space_group": "Pnc2", "property": "point defect", "of": {"defect": "Ti on Nb's site"}, "method": {"name": "r²SCAN supercell at one k-point, searched from several starting structures in PBEsol, relaxed in VASP, given its energies by single points in our DFT code, corrected for its size, and set against HSE06's band edges", "program": "VASP 6.6.1 for the supercells' structures, with our DFT code for their energies, our DFT code for the band edges and the permittivity, and pydefect 0.10.1 for the correction", "known_error": "Twenty-four acceptors' levels were 0.26 eV from measured ones on average, and mostly too deep; formation energies were 0.5 eV off for Schottky and Frenkel pairs, nearly all in halides, and a like calculation of neutral oxygen vacancies was 0.8 eV off. All those tests but the oxygen vacancies' had VASP's energies for the supercells, and not our DFT code's. The cells weren't relaxed again in our DFT code, which would usually change the energies only slightly. A capture's relaxation and emission peak are more sensitive to that."}, "notes": ["Charges from +3 to −1 were calculated, in a supercell of 96 atoms whose images lie 11.2 Å apart. There, at one mean-value k-point, away from Γ, VASP relaxed 15 defect structures with PBEsol, and then, with r²SCAN, the best at each charge that the defect held. A relaxation stops, often at its first step in the second functional, once it is predicted to gain under 4 meV more in the first or 8 meV in the second, and that gain is counted. One that runs out of steps may have up to 50 meV left. The size correction (after Kumagai and Oba) uses a static permittivity of 18 to 29 by axis.", "Where Ti has a partly filled d or f shell, its levels are less sure, since r²SCAN misplaces such a shell.", "The remaining notes are on the crystal's structure and ground state.", "In a wide-gap oxide of Ti, V, Nb, Ta, Mo or W, the gap in r²SCAN is typically 0 to 15% below the measured edge of absorption, by our tests."], "values": {"host_band_gap_eV": 4.92, "stable_charges": [2, 1, 0, -1], "transition_levels": [{"charges": "+2/+1", "above_valence_band_eV": null, "below_conduction_band_eV": null}, {"charges": "+1/0", "above_valence_band_eV": 0.97, "below_conduction_band_eV": 3.94}, {"charges": "0/-1", "above_valence_band_eV": 1.11, "below_conduction_band_eV": 3.81}], "formation_energy_with_fermi_level_at_valence_band_top_eV": {"+2": null, "+1": null, "0": 1.71, "-1": 2.82}, "formation_energy_with_fermi_level_in_mid_gap_eV": 0.36, "growth_for_these_energies": {"favours_the_defect": "most", "chemical_potentials_from_elements_at_0_K_eV": {"Ti": -7.78, "Nb": -7.67}, "in_equilibrium_with": ["O₂ gas at 1000 K and 1 bar", "solid TiO₂ from the Materials Project", "solid Sc₂TiO₅ from the Materials Project"]}, "unpaired_electrons": {"+2": null, "+1": null, "0": 1, "-1": 0}, "capture_of_a_carrier": {"charge_before": 0, "captures": "electron", "zero_phonon_line_eV": 3.81, "relaxation_energy_eV": null, "mean_phonon_energy_meV": null, "huang_rhys_factor": null, "classical_barrier_to_nonradiative_capture_eV": null, "emission_peak_if_radiative_eV": null, "emission_width_at_300_K_eV": null}}, "structure": {"cell": {"a": 5.104, "b": 4.813, "c": 5.705}, "sites": [["Sc", "2a", 0, 0, 0], ["Nb", "2b", 0.5, 0, 0.3667], ["O", "4c", 0.189, 0.2115, 0.2853], ["O", "4c", 0.337, 0.7397, 0.5658]], "relaxed_in": "r²SCAN", "starting_structure": "a calculated one from the Alexandria database"}, "ground_state": {"method": "r²SCAN", "program": "our DFT code", "energy_above_hull_meV_per_atom": 14, "magnetic_order": "none"}, "notes_on_the_results": {"notes": ["Aligned by the mean electrostatic potential, HSE06's valence-band top lies 0.71 eV below r²SCAN's, and its conduction-band bottom 0.43 eV above r²SCAN's, whose gap is 3.78 eV with the supercell's settings. Unless it is said below, a deep level stays put while those edges move, so its depth changes by that edge's shift.", "The formation energies and levels are from single points in our DFT code with r²SCAN, at the same k-point, on the structures that VASP relaxed: the perfect cell's and the defect's at charges of +3, +2, +1, 0 and −1. The elements' energies are our DFT code's too, as the chemical potentials are. The structures, the spins, the orbitals that decide which states count and the relaxation that follows a capture are VASP's. So are r²SCAN's own gap and band edges above, and the energy by which the perfect crystal traps a carrier, which therefore compares only roughly with the energies here.", "At a charge of −1, it has 6 O at 1.87 to 2.21 Å, where Nb had 6 O at 1.88 to 2.23 Å. At a charge of 0, with one unpaired electron and 65% of the atoms' spin on one O, it has 6 O at 1.85 to 2.20 Å, where Nb had 6 O at 1.88 to 2.23 Å. At a charge of +1, it has 6 O at 1.80 to 2.30 Å, where Nb had 6 O at 1.88 to 2.23 Å, and lies 0.3 Å off the site, and one O atom has moved 1.0 Å off its site, and two O have formed a bond of 1.49 Å. At a charge of +2, with one unpaired electron and 77% of the atoms' spin on two O, it has 6 O at 1.79 to 2.21 Å, where Nb had 6 O at 1.88 to 2.23 Å, and lies 0.4 Å off the site, and one O atom has moved 1.3 Å off its site, and two O have formed a bond of 1.45 Å.", "At a charge of 0 the defect can capture an electron from the conduction-band bottom, which frees 3.81 eV. The energy that the atoms then give to phonons is too sensitive to the small forces that were left on the initial structure, so it isn't given, and nor is what follows from it. Any error in HSE06's gap passes into these energies. Transitions within Ti's own d or f shells weren't calculated. The electron is taken from its band's edge, though by this method it first traps itself in this crystal, by 0.51 eV, which would lower the zero-phonon line by as much.", "O₂ is taken as no richer than at 1000 K and 1 bar, and all else is at 0 K. With the Fermi level near enough to the valence-band top, or less than 2.10 eV below the conduction-band bottom, its energy is below zero, so it would form until it had pushed the Fermi level back.", "By this method, the last hole at a charge of +2 is bound hardly more deeply, if at all, than one that traps itself in the perfect crystal, which gains 0.66 eV with its self-interaction avoided. So it may belong or pass to the host, and that charge may not be stable. The charges +1 and 0 are stable by 0.11 eV at most, which is within this method's error, so they may not all be stable. This Ti has no valence electron left to give once the defect's charge is −1, so at +1 the further holes are on the host's atoms. Only the nearest neighbours are listed, so longer bonds may be left out. In such a compound of Nb, HSE06's gap may be too wide as well as too narrow, and the levels' depths err with it. The edges' error also passes into the formation energies of charged states, and of those with a shallow or localised carrier.", "With two or more holes, this defect may have a lower structure than the search found, since two O atoms can then bond, and not every pair was tried. So the values that this is likeliest to change aren't given, and the others are for the structures that were found.", "The remaining notes are on the crystal's structure and ground state.", "The crystal lies 14 meV per atom above another structure of this formula, one from the Materials Project in space group P2/c."]}, "run_times": {"this_property": ["Our DFT code, r²SCAN single point (12 atoms, 72 k-points): 8 s on 4 vCPUs (AMD EPYC).", "Our DFT code, HSE06 single point with band energies (12 atoms, 36 k-points, bands at 2 k-points): 35 s on 16 vCPUs (AMD EPYC).", "Our DFT code, r²SCAN single point with band energies (12 atoms, 128 k-points, bands at 4 k-points): 10 s on 4 vCPUs (AMD EPYC).", "Our DFT code, r²SCAN DFPT Γ-point phonons, permittivity and Born charges with their ground state (12 atoms, 72 k-points, further k-points of its own for the field's response): 21 s on 16 vCPUs (AMD EPYC).", "pydefect, finite-size charge corrections, 18 runs: 2 to 4 s each on 4 vCPUs (AMD EPYC), summing to 46 s.", "Our DFT code, r²SCAN single point, 6 runs (96 atoms, 1 k-point): from 27 s to 3.5 min (spin-polarised) on 4 vCPUs (Intel Xeon), summing to 9.6 min.", "Its runs, timed or not, include those on the perfect crystal, and any on an element, but not those behind its hull of competing phases."]}}